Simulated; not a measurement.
{"material": "CoIn₂ on β-Ga₂O₃(100)", "family": "contacts to zinc oxide and gallium oxide", "design": {"semiconductor": "beta-Ga2O3", "face": "(100)", "contact": "CoIn2"}, "name": "CoIn₂ on β-Ga₂O₃(100)", "semiconductor": "beta-Ga2O3", "semiconductor_face": "(100)", "contact": "CoIn2", "contact_structure": "relaxed from COD 2106591", "contact_space_group": "Fddd", "spin": "collinear, started from parallel moments", "terminating_element": null, "segregated_element": null, "method": "Periodic cells of alternating semiconductor and contact, each with two interfaces and its own orientation of the contact, which takes the strain. The learned potential PET-MAD chose each cell's endings and arrangement. The DFT code then relaxed all but the semiconductor's middle in r²SCAN (PAW, 480 eV). A barrier joins r²SCAN's Fermi level to the bulk's HSE06 band edges through the electrostatic potential in that middle. It and the interface energy are means of the cell's two interfaces. The interface energy is against the bulk semiconductor and the strained contact, whose strain energy is r²SCAN's, at the chemical potentials given, which are in the middle of any range that is left free, and against the pure element for any added atoms. What any stress in that crystal adds to their difference is taken out. The comparison with measurements doesn't test that strain energy. The interface energy with no reservoir has each cell at the potentials that favour it least, of those that the two crystals allow. A relaxation has settled once its forces are under 0.12 eV/Å and the next step promises under 0.03 eV, or once they are under 0.35 eV/Å and two steps have gained under 0.03 eV.", "check_against_measurements": {"summary": "This method failed its comparison with measurements on such contacts. Against published electron barriers of 28 contacts on ZnO and β-Ga₂O₃, it was 0.57 eV off (root mean square), and 0.28 eV too low on average. The difference between two contacts was 0.75 eV off, which is worse than the 0.25 eV of predicting none, as it makes barriers vary with the metal far more than measured ones do. Compounds and interface energies are unchecked. That comparison came before the search was made to favour stoichiometric faces, and a rerun of most of its cases was still worse than predicting none. The calculated gaps of ZnO and β-Ga₂O₃ are only 2.50 and 4.19 eV, against a measured 3.35 (as quoted in Allen's thesis, University of Canterbury, 2008) and 4.88 (as quoted by Mock et al., Physical Review B 96, 245205, 2017), so hole barriers are probably too low. So these values are this method's, and aren't known to be a real contact's.", "properties": {}}, "notes": ["with one cell, the barrier is that of the arrangement found, and another search could give a different one", "every interface is clean and at 0 K; the search lets the outer 3 to 4 Å of each crystal mix, which for a reactive metal can take up most or all of the contact, as that may be only 11 Å thick", "the search is short and can miss the lowest arrangement, and the barriers have no image lowering or band bending", "the k-mesh is shifted to leave out the zone's centre, so states at a band's very edge aren't sampled; a negative barrier means that the Fermi level lies in the band, and its size is rough", "in choosing the cells, any more or less O than a stoichiometric face has was priced at whichever end of the semiconductor's range of chemical potentials favours it least"], "caution": "Some of these results are doubtful; see the notes after them.", "electron_barrier_eV": 0.33, "hole_barrier_eV": 3.85, "hse06_band_gap_eV": 4.19, "interface_energy_J_per_m2": 1.06, "interface_energy_with_no_reservoir_J_per_m2": 1.06, "values_are": "means over the cells", "cells_without_a_result": 0, "barrier_standard_error_eV": 0.27, "barrier_standard_error_is": "from the 0.27 eV by which such a contact's cells usually scatter", "chemical_potentials_against_the_elements_eV": {"Ga": -2.62, "O": -1.73, "Co": 0.04, "In": 0.04}, "cells": [{"contact_face": "(001)", "contact_strains_percent": [6.7, 0.4], "area_angstrom2": 52.9, "formula": "Co16Ga48In36O72", "electron_barrier_eV": 0.33, "hole_barrier_eV": 3.85, "interface_energy_J_per_m2": 1.06, "k_mesh": [6, 4, 1], "largest_force_eV_per_angstrom": 0.104, "relaxation_settled": true, "thickest_mixed_layer_angstrom": 0.0, "contact_atoms": 52, "contact_atoms_over_3.6_angstrom_from_the_semiconductors": 44, "structure_from_the_learned_potential": {"lattice_angstrom": [[0.0, 5.808, 0.0], [-9.115, 0.0, 0.0], [3.023, -1.38, 44.011]], "species": ["In", "In", "Co", "Co", "Co", "Co", "In", "In", "In", "In", "In", "In", "O", "O", "O", "Ga", "O", "O", "O", "Ga", "Ga", "Ga", "Ga", "Ga", "O", "O", "O", "O", "O", "O", "Ga", "Ga", "Ga", "Ga", "Ga", "Ga", "O", "O", "O", "O", "O", "O", "O", "O", "O", "O", "O", "O", "Ga", "Ga", "Ga", "Ga", "Ga", "Ga", "O", "O", "O", "O", "O", "O", "Ga", "Ga", "Ga", "Ga", "Ga", "Ga", "O", "O", "O", "O", "O", "O", "O", "O", "O", "O", "O", "O", "Ga", "Ga", "Ga", "Ga", "Ga", "Ga", "O", "O", "O", "O", "O", "O", "Ga", "Ga", "Ga", "Ga", "Ga", "Ga", "O", "O", "O", "O", "O", "O", "O", "O", "O", "O", "O", "O", "Ga", "Ga", "Ga", "Ga", "Ga", "Ga", "O", "O", "O", "O", "O", "O", "Ga", "Ga", "Ga", "Ga", "Ga", "O", "O", "O", "Ga", "O", "O", "O", "In", "In", "In", "In", "In", "In", "Co", "Co", "Co", "Co", "In", "In", "In", "In", "In", "In", "In", "In", "Co", "Co", "Co", "Co", "In", "In", "In", "In", "In", "In", "In", "In", "Co", "Co", "Co", "Co", "In", "In", "In", "In", "In", "In"], "cartesian_positions_angstrom": [[-5.02, 5.825, -16.422], [-0.517, 2.844, -16.348], [-7.34, 4.298, -15.696], [-2.763, 1.468, -15.552], [-5.066, 2.884, -15.489], [-0.479, 5.766, -15.414], [-2.77, 4.336, -14.95], [-7.333, 1.408, -14.974], [-5.709, 4.56, -13.651], [-8.877, 4.099, -13.576], [-4.458, 1.346, -13.515], [-1.187, 1.432, -13.441], [-1.582, 1.586, -11.117], [-4.532, 1.657, -11.102], [-7.544, 1.701, -11.026], [-9.091, 2.978, -10.908], [-7.533, 4.277, -10.999], [-4.567, 4.181, -10.978], [-1.585, 4.194, -10.951], [-3.044, 2.954, -10.699], [-6.097, 2.961, -10.695], [-4.557, 0.03, -10.086], [-7.578, 0.093, -10.076], [-1.532, 0.014, -10.051], [0.003, 0.08, -9.06], [-6.057, 0.089, -9.04], [-3.056, 0.073, -9.036], [-0.004, 2.905, -8.965], [-3.051, 2.874, -8.841], [-6.06, 2.904, -8.836], [-7.628, 2.939, -7.858], [-1.489, 2.936, -7.855], [-4.556, 2.941, -7.769], [-9.113, 5.772, -7.061], [-6.082, 5.765, -7.054], [-3.033, 5.765, -7.048], [-1.511, 4.563, -7.042], [-7.604, 4.562, -7.037], [-4.555, 4.572, -6.988], [-7.605, 1.351, -6.912], [-1.509, 1.35, -6.909], [-4.556, 1.336, -6.878], [-3.026, 0.152, -5.072], [0.001, 0.151, -5.078], [-6.087, 0.152, -5.075], [-3.038, 2.77, -4.931], [0.0, 2.77, -4.931], [-6.076, 2.77, -4.931], [-1.519, 1.561, -4.864], [-7.596, 1.561, -4.864], [-4.557, 1.561, -4.864], [-3.038, 4.38, -4.054], [0.0, 4.38, -4.054], [-6.076, 4.38, -4.054], [-1.519, 4.423, -3.02], [-7.596, 4.423, -3.02], [-4.557, 4.423, -3.02], [-1.519, 1.426, -2.931], [-7.596, 1.426, -2.931], [-4.557, 1.426, -2.931], [0.0, 1.469, -1.897], [-6.076, 1.469, -1.897], [-3.038, 1.469, -1.897], [-1.519, 4.288, -1.087], [-7.596, 4.288, -1.087], [-4.557, 4.288, -1.087], [0.0, 3.079, -1.02], [-6.076, 3.079, -1.02], [-3.038, 3.079, -1.02], [0.0, 5.69, -0.913], [-6.076, 5.69, -0.913], [-3.038, 5.69, -0.913], [-1.519, 4.504, 0.913], [-7.596, 4.504, 0.913], [-4.557, 4.504, 0.913], [-1.519, 1.308, 1.02], [-7.596, 1.308, 1.02], [-4.557, 1.308, 1.02], [0.0, 0.099, 1.087], [-6.076, 0.099, 1.087], [-3.038, 0.099, 1.087], [-1.519, 2.918, 1.897], [-7.596, 2.918, 1.897], [-4.557, 2.918, 1.897], [0.0, 2.961, 2.931], [-6.076, 2.961, 2.931], [-3.038, 2.961, 2.931], [0.0, 5.772, 3.02], [-6.076, 5.772, 3.02], [-3.038, 5.772, 3.02], [-7.596, 0.006, 4.054], [-4.557, 0.006, 4.054], [-1.519, 0.006, 4.054], [0.0, 2.826, 4.864], [-6.076, 2.826, 4.864], [-3.038, 2.826, 4.864], [-7.596, 1.616, 4.931], [-4.557, 1.616, 4.931], [-1.519, 1.616, 4.931], [-7.606, 4.235, 5.077], [-4.547, 4.234, 5.074], [-1.519, 4.236, 5.08], [-6.077, 3.05, 6.88], [-3.029, 3.038, 6.908], [-0.01, 3.037, 6.911], [-6.076, 5.623, 6.994], [-3.034, 5.63, 7.044], [-0.009, 5.631, 7.039], [-4.556, 4.43, 7.05], [-7.602, 4.43, 7.056], [-1.519, 4.424, 7.062], [-6.074, 1.448, 7.774], [-3.011, 1.452, 7.852], [-0.029, 1.449, 7.855], [-7.581, 1.481, 8.837], [-4.569, 1.51, 8.845], [-1.523, 1.484, 8.955], [-4.578, 4.31, 9.041], [-7.58, 4.293, 9.044], [-1.52, 4.301, 9.061], [-3.053, 4.373, 10.056], [-9.102, 4.294, 10.079], [-6.08, 4.356, 10.092], [-7.617, 1.428, 10.697], [-4.564, 1.432, 10.704], [-3.098, 0.194, 10.957], [-6.087, 0.204, 10.982], [-9.058, 0.112, 11.001], [-1.496, 1.411, 10.893], [-9.072, 2.684, 11.028], [-6.055, 2.727, 11.104], [-3.099, 2.797, 11.117], [-2.704, 2.942, 13.443], [-5.974, 3.042, 13.525], [-1.282, 0.275, 13.587], [-7.221, 5.634, 13.647], [-8.848, 2.976, 14.97], [-4.282, 0.051, 14.944], [-1.997, 4.413, 15.419], [-6.584, 1.497, 15.49], [-4.276, 2.916, 15.556], [-8.849, 0.079, 15.699], [-2.028, 1.537, 16.352], [-6.532, 4.362, 16.42], [-3.503, 4.388, 17.687], [-8.066, 1.509, 17.76], [-0.521, 4.427, 17.741], [-5.07, 1.494, 17.712], [-2.012, 1.494, 19.266], [-6.589, 4.405, 19.303], [-8.857, 2.96, 19.804], [-4.291, 0.034, 19.772], [-2.023, 4.399, 19.945], [-6.561, 1.5, 19.962], [-4.293, 2.953, 20.472], [-8.86, 0.055, 20.531], [-7.352, 2.951, 22.017], [-2.795, 0.055, 21.996], [-1.237, 2.952, 22.008], [-5.795, 0.049, 22.009], [-4.303, 2.948, 23.481], [-8.852, 0.051, 23.54], [-2.01, 1.5, 24.051], [-6.587, 4.408, 24.068], [-8.846, 2.962, 24.245], [-4.3, 0.036, 24.212], [-2.029, 4.4, 24.707], [-6.568, 1.502, 24.745], [-3.521, 1.501, 26.251], [-8.072, 4.431, 26.327], [-0.526, 1.506, 26.302], [-5.09, 4.379, 26.273]]}, "structure_relaxed_in_r2scan": {"lattice_angstrom": [[0.0, 5.808, 0.0], [-9.115, 0.0, 0.0], [3.008, -1.204, 45.163]], "species": ["In", "In", "Co", "Co", "Co", "Co", "In", "In", "In", "In", "In", "In", "O", "O", "O", "Ga", "O", "O", "O", "Ga", "Ga", "Ga", "Ga", "Ga", "O", "O", "O", "O", "O", "O", "Ga", "Ga", "Ga", "Ga", "Ga", "Ga", "O", "O", "O", "O", "O", "O", "O", "O", "O", "O", "O", "O", "Ga", "Ga", "Ga", "Ga", "Ga", "Ga", "O", "O", "O", "O", "O", "O", "Ga", "Ga", "Ga", "Ga", "Ga", "Ga", "O", "O", "O", "O", "O", "O", "O", "O", "O", "O", "O", "O", "Ga", "Ga", "Ga", "Ga", "Ga", "Ga", "O", "O", "O", "O", "O", "O", "Ga", "Ga", "Ga", "Ga", "Ga", "Ga", "O", "O", "O", "O", "O", "O", "O", "O", "O", "O", "O", "O", "Ga", "Ga", "Ga", "Ga", "Ga", "Ga", "O", "O", "O", "O", "O", "O", "Ga", "Ga", "Ga", "Ga", "Ga", "O", "O", "O", "Ga", "O", "O", "O", "In", "In", "In", "In", "In", "In", "Co", "Co", "Co", "Co", "In", "In", "In", "In", "In", "In", "In", "In", "Co", "Co", "Co", "Co", "In", "In", "In", "In", "In", "In", "In", "In", "Co", "Co", "Co", "Co", "In", "In", "In", "In", "In", "In"], "cartesian_positions_angstrom": [[-5.084, 5.701, -16.807], [-0.533, 2.763, -16.794], [-7.311, 4.16, -16.115], [-2.826, 1.348, -16.098], [-5.146, 2.808, -16.005], [-0.543, 5.686, -15.917], [-2.824, 4.241, -15.334], [-7.372, 1.283, -15.321], [-5.772, 4.372, -13.863], [-8.897, 4.084, -13.888], [-4.404, 1.272, -13.824], [-1.299, 1.425, -13.809], [-1.536, 1.648, -11.013], [-4.549, 1.675, -10.987], [-7.584, 1.692, -10.978], [-9.111, 2.946, -10.797], [-7.589, 4.227, -10.934], [-4.546, 4.197, -10.921], [-1.545, 4.196, -10.937], [-3.04, 2.944, -10.7], [-6.082, 2.949, -10.725], [-4.557, 0.043, -10.063], [-7.594, 0.066, -10.065], [-1.524, 0.031, -10.057], [-0.003, 0.067, -9.012], [-6.074, 0.069, -9.008], [-3.041, 0.061, -9.002], [-0.006, 2.909, -8.865], [-3.038, 2.901, -8.811], [-6.072, 2.913, -8.826], [-7.608, 2.946, -7.829], [-1.505, 2.945, -7.812], [-4.561, 2.946, -7.793], [-9.114, 5.764, -7.059], [-6.08, 5.762, -7.058], [-3.037, 5.761, -7.053], [-1.516, 4.561, -6.958], [-7.6, 4.558, -6.965], [-4.558, 4.564, -6.948], [-7.6, 1.347, -6.87], [-1.514, 1.343, -6.864], [-4.559, 1.341, -6.859], [-3.037, 0.163, -5.036], [0.002, 0.163, -5.037], [-6.082, 0.163, -5.038], [-3.038, 2.77, -4.931], [0.0, 2.77, -4.931], [-6.076, 2.77, -4.931], [-1.519, 1.561, -4.864], [-7.596, 1.561, -4.864], [-4.557, 1.561, -4.864], [-3.038, 4.38, -4.054], [0.0, 4.38, -4.054], [-6.076, 4.38, -4.054], [-1.519, 4.423, -3.02], [-7.596, 4.423, -3.02], [-4.557, 4.423, -3.02], [-1.519, 1.426, -2.931], [-7.596, 1.426, -2.931], [-4.557, 1.426, -2.931], [0.0, 1.469, -1.897], [-6.076, 1.469, -1.897], [-3.038, 1.469, -1.897], [-1.519, 4.288, -1.087], [-7.596, 4.288, -1.087], [-4.557, 4.288, -1.087], [0.0, 3.079, -1.02], [-6.076, 3.079, -1.02], [-3.038, 3.079, -1.02], [0.0, 5.69, -0.913], [-6.076, 5.69, -0.913], [-3.038, 5.69, -0.913], [-1.519, 4.504, 0.913], [-7.596, 4.504, 0.913], [-4.557, 4.504, 0.913], [-1.519, 1.308, 1.02], [-7.596, 1.308, 1.02], [-4.557, 1.308, 1.02], [0.0, 0.099, 1.087], [-6.076, 0.099, 1.087], [-3.038, 0.099, 1.087], [-1.519, 2.918, 1.897], [-7.596, 2.918, 1.897], [-4.557, 2.918, 1.897], [0.0, 2.961, 2.931], [-6.076, 2.961, 2.931], [-3.038, 2.961, 2.931], [0.0, 5.772, 3.02], [-6.076, 5.772, 3.02], [-3.038, 5.772, 3.02], [-7.596, 0.006, 4.054], [-4.557, 0.006, 4.054], [-1.519, 0.006, 4.054], [0.0, 2.826, 4.864], [-6.076, 2.826, 4.864], [-3.038, 2.826, 4.864], [-7.596, 1.616, 4.931], [-4.557, 1.616, 4.931], [-1.519, 1.616, 4.931], [-7.604, 4.224, 5.038], [-4.55, 4.224, 5.037], [-1.517, 4.225, 5.038], [-6.075, 3.046, 6.855], [-3.029, 3.038, 6.872], [-0.005, 3.036, 6.876], [-6.073, 5.629, 6.945], [-3.03, 5.634, 6.977], [-0.004, 5.636, 6.978], [-4.552, 4.433, 7.05], [-7.597, 4.433, 7.055], [-1.515, 4.427, 7.06], [-6.074, 1.44, 7.78], [-3.012, 1.443, 7.835], [-0.02, 1.441, 7.846], [-7.582, 1.472, 8.818], [-4.56, 1.492, 8.814], [-1.52, 1.473, 8.903], [-4.565, 4.321, 8.999], [-7.582, 4.308, 9.003], [-1.516, 4.314, 9.018], [-3.045, 4.355, 10.047], [-9.102, 4.304, 10.06], [-6.073, 4.344, 10.066], [-7.596, 1.43, 10.707], [-4.557, 1.436, 10.698], [-3.082, 0.185, 10.928], [-6.065, 0.191, 10.92], [-9.077, 0.141, 10.932], [-1.507, 1.425, 10.868], [-9.079, 2.683, 10.98], [-6.063, 2.717, 11.016], [-3.068, 2.754, 11.037], [-2.828, 2.992, 13.647], [-5.952, 3.106, 13.692], [-1.3, 0.291, 13.734], [-7.276, 5.772, 13.803], [-8.878, 3.035, 15.168], [-4.344, 0.121, 15.169], [-2.035, 4.474, 15.723], [-6.619, 1.582, 15.832], [-4.337, 2.983, 15.89], [-8.893, 0.142, 15.946], [-2.057, 1.578, 16.622], [-6.604, 4.458, 16.676], [-3.565, 4.44, 18.002], [-8.138, 1.554, 18.069], [-0.552, 4.501, 18.034], [-5.103, 1.586, 18.058], [-2.07, 1.56, 19.606], [-6.642, 4.464, 19.625], [-8.931, 3.028, 20.208], [-4.336, 0.095, 20.205], [-2.085, 4.476, 20.326], [-6.627, 1.555, 20.353], [-4.355, 3.012, 20.97], [-8.911, 0.111, 20.99], [-7.382, 3.019, 22.49], [-2.816, 0.118, 22.495], [-1.297, 3.026, 22.477], [-5.851, 0.116, 22.49], [-4.313, 3.003, 23.981], [-8.871, 0.098, 23.995], [-2.01, 1.587, 24.628], [-6.575, 4.471, 24.644], [-8.876, 3.018, 24.76], [-4.349, 0.068, 24.768], [-2.041, 4.464, 25.374], [-6.604, 1.566, 25.394], [-3.604, 1.57, 26.863], [-8.139, 4.501, 26.94], [-0.535, 1.558, 26.912], [-5.118, 4.437, 26.968]]}}], "notes_on_the_results": {"notes": ["the learned potential has this contact's own cell up to 6% from r²SCAN's, so its choice of cells is less sure", "the valence edge is the highest level on the k-mesh, without spin–orbit coupling, so the gap and the hole barrier may be a little over this method's converged values", "the learned potential has no spin; in r²SCAN the moments were started parallel, and some may have turned over; no other start was tried, though another order may lie lower, and the real crystal may be antiferromagnetic or nonmagnetic"]}, "run_times": ["structure search with the learned potential PET-MAD (172 atoms): 535 s on 16 vCPUs (Intel Xeon).", "r²SCAN relaxation (172 atoms): 2,077 s on 16 vCPUs (AMD EPYC).", "r²SCAN single point (172 atoms): 12,022 s on 60 vCPUs (Intel Xeon).", "r²SCAN relaxation of the bulk contact, strained and unstrained, in the DFT code (12 atoms): 580 s on 4 vCPUs (AMD EPYC)."]}